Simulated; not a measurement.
{"material": "amorphous Zr₀.₈Hf₀.₂O₁.₄₅N₀.₃₆ on SiGe", "family": "amorphous insulators on silicon, germanium and other cubic channels", "design": {"channel": "SiGe", "host": "Zr", "guest": "Hf", "share": 0.2, "nitrogen": 0.2}, "what": "one periodic stack of amorphous Zr₀.₈Hf₀.₂O₁.₄₅N₀.₃₆ and SiGe(001), with two interfaces", "formula": "Hf8Zr33Ge44N18O71Si44", "method": "A stack is periodic, with two abrupt interfaces on SiGe(001), and has no native oxide, interlayer, hydrogen or fixed charge. The insulator has just enough extra anions to take the electrons of the faces' cut bonds. The channel is an unstrained, ordered cell of eight atoms, and not a random alloy. The insulator was melted and quenched between the faces by the learned potential PET-MAD, with every mass set to 25 u, under restraints that keep the channel whole, its back bonds free of anions, the anions apart and the film unpolarised. Then r²SCAN relaxed it for up to about eight steps at one k-point, with the channel's inner planes held, and lined up the two sides by the potentials at their atoms. The insulator's edges are medians over 6 cells of the glass alone, which PET-MAD quenched and r²SCAN relaxed. They are from PBE0 with 1/ε∞ of exact exchange, in one snapshot of PET-MAD's zero-point and 300 K vibrations. The channel's edges are HSE06's at r²SCAN's lattice, with the valence edge raised as spin–orbit coupling raises r²SCAN's. The code is our DFT code, but for the channel's lattice and spin–orbit shift and the glass's ε∞, which are VASP's.", "check_against_measurements": {"summary": "This method failed its check, against internal photoemission from one group on 12 channels and photoemission from seven groups on silicon. Between channels, a change in the insulator's conduction edge over the channel's valence edge was 0.68 eV off (root mean square), where 0.5 was allowed and predicting no change gives 0.70. A change of insulator was 0.69 eV off for electrons, against 0.64, and 0.87 for holes, against 0.92. Without silica, both were about twice as far off as predicting no change. Against internal photoemission, the conduction edges of insulators other than silica lay 0.5 eV too low on silicon, on average, and 0.5 eV too high on germanium. Barriers for holes were 0.7 eV too high on average, and Al₂O₃'s and HfO₂'s on silicon 0.9 to 2.3 eV too high. Nine of the alloy channels weren't compared, SiGe among them. The channel's gap, which the barrier for electrons subtracts, is unchecked, as are the density, the permittivity and the bonds.", "properties": {}}, "caveats": ["The potential feels no long-range field, and it sets where the ions near the interface end up, and so the interface's dipole. Melting eight pairs again in r²SCAN moved their mean barriers by up to 0.7 eV, and the standard errors leave that out.", "A stack has a gap if r²SCAN gives it over 0.3 eV at its one k-point. The others are averaged in, and the mean is unsound if they are the majority.", "By our own rule, a cell is partly crystallised if its cations' strongest Bragg peak is over half a perfect crystal's. Glassy ones have 0.15 to 0.4 of it, and some lie between.", "The hybrid's gaps of these glasses can miss those of real films by about 2 eV either way. Silica's is 9.9 eV against a measured 8.9 (Afanas'ev and Stesmans, 2000)."], "this_stack": {"electron_barrier_ev": 1.102, "hole_barrier_ev": 2.475, "r2scan_gap_at_one_k_point_ev": 0.541}, "mean_of_all_stacks": {"electron_barrier_ev": 1.358, "hole_barrier_ev": 2.217, "percent_with_a_gap": 100.0}, "partly_crystallised": false, "strongest_bragg_peak_of_the_cations": 0.387, "mean_atom_of_the_channel_faces": {"bonds_to_insulator_anions": 1.938, "bonds_to_insulator_cations": 0.125, "bonds_along_the_face": 0.0, "share_with_under_four_bonds": 0.062}, "largest_force_left_ev_angstrom": 0.7, "quench_ps": 14.1, "structure_from_learned_potential": {"lattice_angstrom": [[11.106, 0.0, 0.0], [0.0, 11.106, 0.0], [0.0, 0.0, 29.302]], "sites_fractional": [["Si", 0.9825, 0.9727, 0.4762], ["Ge", 0.2784, 0.2574, 0.4533], ["Si", 0.0286, 0.5055, 0.4716], ["Ge", 0.2241, 0.7269, 0.4851], ["Si", 0.5558, 0.9917, 0.4913], ["Ge", 0.7038, 0.2204, 0.461], ["Si", 0.4821, 0.4518, 0.4807], ["Ge", 0.7698, 0.768, 0.4702], ["Si", 0.128, 0.3791, 0.4198], ["Ge", 0.3996, 0.0924, 0.4276], ["Si", 0.1214, 0.8677, 0.4295], ["Ge", 0.387, 0.6217, 0.4375], ["Si", 0.6113, 0.3789, 0.422], ["Ge", 0.8812, 0.1198, 0.4286], ["Si", 0.6257, 0.8828, 0.4266], ["Ge", 0.8854, 0.6187, 0.4273], ["Si", 0.0006, 0.2487, 0.379], ["Ge", 0.2441, 0.9965, 0.3806], ["Si", 0.0032, 0.7478, 0.3795], ["Ge", 0.2592, 0.5118, 0.3795], ["Si", 0.4958, 0.2445, 0.378], ["Ge", 0.7486, 0.0027, 0.3784], ["Si", 0.5019, 0.7496, 0.3833], ["Ge", 0.7479, 0.5028, 0.3796], ["Si", 0.1223, 0.125, 0.3316], ["Ge", 0.3778, 0.375, 0.3316], ["Si", 0.1223, 0.625, 0.3316], ["Ge", 0.3778, 0.875, 0.3316], ["Si", 0.6223, 0.125, 0.3316], ["Ge", 0.8778, 0.375, 0.3316], ["Si", 0.6223, 0.625, 0.3316], ["Ge", 0.8778, 0.875, 0.3316], ["Si", 0.0027, 0.0, 0.2843], ["Ge", 0.2472, 0.25, 0.2843], ["Si", 0.0027, 0.5, 0.2843], ["Ge", 0.2472, 0.75, 0.2843], ["Si", 0.5027, 0.0, 0.2843], ["Ge", 0.7472, 0.25, 0.2843], ["Si", 0.5027, 0.5, 0.2843], ["Ge", 0.7472, 0.75, 0.2843], ["Si", 0.1223, 0.375, 0.2369], ["Ge", 0.3778, 0.125, 0.2369], ["Si", 0.1223, 0.875, 0.2369], ["Ge", 0.3778, 0.625, 0.2369], ["Si", 0.6223, 0.375, 0.2369], ["Ge", 0.8778, 0.125, 0.2369], ["Si", 0.6223, 0.875, 0.2369], ["Ge", 0.8778, 0.625, 0.2369], ["Si", 0.0027, 0.25, 0.1895], ["Ge", 0.2472, 0.0, 0.1895], ["Si", 0.0027, 0.75, 0.1895], ["Ge", 0.2472, 0.5, 0.1895], ["Si", 0.5027, 0.25, 0.1895], ["Ge", 0.7472, 0.0, 0.1895], ["Si", 0.5027, 0.75, 0.1895], ["Ge", 0.7472, 0.5, 0.1895], ["Si", 0.1223, 0.125, 0.1421], ["Ge", 0.3778, 0.375, 0.1421], ["Si", 0.1223, 0.625, 0.1421], ["Ge", 0.3778, 0.875, 0.1421], ["Si", 0.6223, 0.125, 0.1421], ["Ge", 0.8778, 0.375, 0.1421], ["Si", 0.6223, 0.625, 0.1421], ["Ge", 0.8778, 0.875, 0.1421], ["Si", 0.0017, 0.999, 0.0961], ["Ge", 0.2562, 0.2478, 0.0934], ["Si", 0.0064, 0.4994, 0.0922], ["Ge", 0.2511, 0.7483, 0.094], ["Si", 0.5053, 0.9949, 0.0943], ["Ge", 0.7539, 0.2476, 0.095], ["Si", 0.5032, 0.5014, 0.0949], ["Ge", 0.7564, 0.7438, 0.0908], ["Si", 0.1411, 0.3836, 0.0462], ["Ge", 0.3856, 0.1184, 0.0457], ["Si", 0.1163, 0.8713, 0.0501], ["Ge", 0.3891, 0.631, 0.0455], ["Si", 0.6269, 0.3751, 0.0509], ["Ge", 0.8912, 0.1285, 0.0474], ["Si", 0.6253, 0.8719, 0.0456], ["Ge", 0.8904, 0.6192, 0.0387], ["Si", 0.0412, 0.2366, 0.0044], ["Ge", 0.2286, 0.0065, 0.0032], ["Si", 0.0377, 0.7387, 0.9939], ["Ge", 0.2502, 0.534, 0.993], ["Si", 0.5322, 0.2327, 0.0044], ["Ge", 0.7373, 0.0211, 0.0023], ["Si", 0.5286, 0.732, 0.9948], ["Ge", 0.7302, 0.5044, 0.9958], ["O", 0.797, 0.2081, 0.5768], ["Zr", 0.7924, 0.5341, 0.7506], ["O", 0.9708, 0.1677, 0.7065], ["N", 0.7824, 0.6906, 0.6145], ["Zr", 0.6067, 0.8778, 0.8964], ["N", 0.0486, 0.4642, 0.6011], ["O", 0.3125, 0.234, 0.8933], ["O", 0.4404, 0.6814, 0.6937], ["O", 0.5281, 0.2738, 0.6059], ["O", 0.5356, 0.8222, 0.597], ["O", 0.5333, 0.8004, 0.845], ["Zr", 0.6861, 0.1403, 0.8456], ["O", 0.9674, 0.3217, 0.9697], ["Zr", 0.9873, 0.1565, 0.835], ["Zr", 0.9033, 0.5515, 0.6397], ["O", 0.7473, 0.757, 0.9014], ["Zr", 0.3345, 0.2135, 0.7339], ["Zr", 0.7049, 0.8501, 0.5786], ["O", 0.3447, 0.7954, 0.7808], ["O", 0.5041, 0.8931, 0.7299], ["O", 0.7215, 0.4961, 0.6768], ["Hf", 0.1765, 0.0915, 0.9127], ["Zr", 0.8463, 0.1252, 0.6405], ["Zr", 0.375, 0.1512, 0.6263], ["O", 0.7089, 0.5387, 0.8149], ["O", 0.1398, 0.4959, 0.8269], ["O", 0.6614, 0.9801, 0.5324], ["N", 0.0202, 0.0294, 0.8841], ["O", 0.8105, 0.4533, 0.586], ["O", 0.6656, 0.0563, 0.6234], ["O", 0.2428, 0.5264, 0.654], ["O", 0.5575, 0.583, 0.6079], ["O", 0.4594, 0.0689, 0.575], ["N", 0.1348, 0.135, 0.9792], ["Zr", 0.9019, 0.3718, 0.9102], ["Zr", 0.098, 0.0349, 0.7151], ["O", 0.2441, 0.0308, 0.5931], ["O", 0.3643, 0.3622, 0.4864], ["N", 0.5531, 0.4583, 0.531], ["O", 0.4136, 0.9718, 0.6551], ["O", 0.5534, 0.0517, 0.8885], ["Zr", 0.0698, 0.0383, 0.589], ["O", 0.7574, 0.2626, 0.6719], ["N", 0.2018, 0.7427, 0.8566], ["N", 0.5517, 0.2879, 0.8557], ["O", 0.6919, 0.8412, 0.6692], ["Zr", 0.4527, 0.4025, 0.9064], ["O", 0.758, 0.9681, 0.8577], ["O", 0.4559, 0.5882, 0.7827], ["O", 0.9444, 0.8619, 0.7274], ["Zr", 0.5532, 0.4285, 0.8059], ["O", 0.7617, 0.0538, 0.7076], ["O", 0.0177, 0.4661, 0.6921], ["Zr", 0.4297, 0.1359, 0.8452], ["Hf", 0.2157, 0.3326, 0.8451], ["O", 0.3258, 0.5168, 0.9385], ["Zr", 0.2737, 0.7652, 0.9245], ["N", 0.749, 0.4469, 0.938], ["O", 0.3079, 0.547, 0.5648], ["O", 0.2236, 0.1534, 0.6795], ["N", 0.0208, 0.2063, 0.6101], ["O", 0.0994, 0.2695, 0.7958], ["O", 0.9643, 0.4049, 0.5036], ["Zr", 0.2916, 0.618, 0.8118], ["O", 0.2809, 0.0166, 0.8526], ["N", 0.2065, 0.598, 0.7484], ["O", 0.5604, 0.0988, 0.7988], ["Zr", 0.6011, 0.9947, 0.6862], ["O", 0.9771, 0.8073, 0.9507], ["O", 0.937, 0.8128, 0.8392], ["O", 0.0773, 0.2672, 0.8844], ["Zr", 0.0746, 0.4365, 0.7591], ["Zr", 0.1884, 0.6381, 0.6022], ["Hf", 0.054, 0.6933, 0.7193], ["Zr", 0.8913, 0.8253, 0.6571], ["O", 0.7634, 0.9653, 0.9463], ["N", 0.1657, 0.6713, 0.9721], ["O", 0.7109, 0.8359, 0.7787], ["O", 0.4653, 0.4479, 0.6627], ["O", 0.8384, 0.2424, 0.866], ["N", 0.0329, 0.7038, 0.6452], ["Zr", 0.5953, 0.3471, 0.6901], ["Zr", 0.94, 0.3404, 0.5664], ["O", 0.8657, 0.9491, 0.602], ["O", 0.9028, 0.3732, 0.7637], ["O", 0.8838, 0.8737, 0.492], ["N", 0.6735, 0.3513, 0.7548], ["O", 0.0278, 0.9751, 0.6548], ["O", 0.4748, 0.7877, 0.9454], ["Zr", 0.8145, 0.2277, 0.7393], ["O", 0.4385, 0.9165, 0.5097], ["O", 0.4449, 0.377, 0.7442], ["O", 0.6428, 0.6426, 0.7354], ["O", 0.4829, 0.1787, 0.691], ["Hf", 0.6213, 0.1572, 0.566], ["N", 0.5803, 0.153, 0.4921], ["Zr", 0.8586, 0.9129, 0.7873], ["O", 0.6242, 0.6276, 0.9798], ["Hf", 0.6325, 0.6618, 0.6654], ["O", 0.5531, 0.5309, 0.8788], ["O", 0.2869, 0.7792, 0.6303], ["O", 0.2911, 0.3114, 0.6114], ["Hf", 0.3523, 0.5204, 0.7112], ["O", 0.2742, 0.0362, 0.7521], ["O", 0.2229, 0.3613, 0.7177], ["Zr", 0.0167, 0.6428, 0.8412], ["Zr", 0.5436, 0.7604, 0.776], ["O", 0.0547, 0.0092, 0.7871], ["O", 0.1684, 0.8468, 0.7211], ["O", 0.8663, 0.6578, 0.7007], ["Zr", 0.3786, 0.8917, 0.5769], ["O", 0.3567, 0.453, 0.8442], ["N", 0.25, 0.9373, 0.9447], ["O", 0.4784, 0.3106, 0.9633], ["O", 0.1112, 0.6067, 0.4975], ["Hf", 0.8931, 0.8994, 0.9025], ["Zr", 0.4337, 0.4461, 0.5905], ["Zr", 0.728, 0.5814, 0.8865], ["O", 0.2364, 0.7794, 0.5434], ["N", 0.7047, 0.723, 0.5237], ["Hf", 0.1397, 0.3574, 0.6478], ["O", 0.6327, 0.1377, 0.9864], ["Zr", 0.6858, 0.5698, 0.5601], ["Zr", 0.2172, 0.9102, 0.8048], ["N", 0.9669, 0.6039, 0.7759], ["Zr", 0.3439, 0.8376, 0.6951], ["O", 0.3258, 0.2374, 0.8023], ["O", 0.8321, 0.1081, 0.7943], ["O", 0.039, 0.0367, 0.521], ["N", 0.915, 0.5351, 0.8788]]}, "structure_after_r2scan": {"lattice_angstrom": [[11.106, 0.0, 0.0], [0.0, 11.106, 0.0], [0.0, 0.0, 29.302]], "sites_fractional": [["Si", 0.9696, 0.9829, 0.4746], ["Ge", 0.2658, 0.2794, 0.4552], ["Si", 0.0185, 0.5088, 0.4707], ["Ge", 0.211, 0.7308, 0.4853], ["Si", 0.5414, 0.9674, 0.4894], ["Ge", 0.6771, 0.217, 0.4743], ["Si", 0.4709, 0.4677, 0.4783], ["Ge", 0.7658, 0.7712, 0.4705], ["Si", 0.1127, 0.3816, 0.4182], ["Ge", 0.4009, 0.1301, 0.4277], ["Si", 0.1154, 0.8737, 0.4315], ["Ge", 0.3742, 0.6314, 0.4374], ["Si", 0.6098, 0.3783, 0.4267], ["Ge", 0.8582, 0.1278, 0.431], ["Si", 0.6224, 0.8725, 0.4245], ["Ge", 0.8789, 0.6224, 0.4271], ["Si", 0.9906, 0.2422, 0.3793], ["Ge", 0.2514, 0.9953, 0.3839], ["Si", 0.003, 0.7499, 0.3796], ["Ge", 0.257, 0.5099, 0.3797], ["Si", 0.5064, 0.2577, 0.3755], ["Ge", 0.7459, 0.0003, 0.3784], ["Si", 0.4968, 0.7456, 0.3813], ["Ge", 0.7446, 0.499, 0.3804], ["Si", 0.1223, 0.125, 0.3316], ["Ge", 0.3778, 0.375, 0.3316], ["Si", 0.1223, 0.625, 0.3316], ["Ge", 0.3778, 0.875, 0.3316], ["Si", 0.6223, 0.125, 0.3316], ["Ge", 0.8778, 0.375, 0.3316], ["Si", 0.6223, 0.625, 0.3316], ["Ge", 0.8778, 0.875, 0.3316], ["Si", 0.0027, 0.0, 0.2843], ["Ge", 0.2472, 0.25, 0.2843], ["Si", 0.0027, 0.5, 0.2843], ["Ge", 0.2472, 0.75, 0.2843], ["Si", 0.5027, 0.0, 0.2843], ["Ge", 0.7472, 0.25, 0.2843], ["Si", 0.5027, 0.5, 0.2843], ["Ge", 0.7472, 0.75, 0.2843], ["Si", 0.1223, 0.375, 0.2369], ["Ge", 0.3778, 0.125, 0.2369], ["Si", 0.1223, 0.875, 0.2369], ["Ge", 0.3778, 0.625, 0.2369], ["Si", 0.6223, 0.375, 0.2369], ["Ge", 0.8778, 0.125, 0.2369], ["Si", 0.6223, 0.875, 0.2369], ["Ge", 0.8778, 0.625, 0.2369], ["Si", 0.0027, 0.25, 0.1895], ["Ge", 0.2472, 0.0, 0.1895], ["Si", 0.0027, 0.75, 0.1895], ["Ge", 0.2472, 0.5, 0.1895], ["Si", 0.5027, 0.25, 0.1895], ["Ge", 0.7472, 0.0, 0.1895], ["Si", 0.5027, 0.75, 0.1895], ["Ge", 0.7472, 0.5, 0.1895], ["Si", 0.1223, 0.125, 0.1421], ["Ge", 0.3778, 0.375, 0.1421], ["Si", 0.1223, 0.625, 0.1421], ["Ge", 0.3778, 0.875, 0.1421], ["Si", 0.6223, 0.125, 0.1421], ["Ge", 0.8778, 0.375, 0.1421], ["Si", 0.6223, 0.625, 0.1421], ["Ge", 0.8778, 0.875, 0.1421], ["Si", 0.9992, 0.0007, 0.0961], ["Ge", 0.2539, 0.2497, 0.0938], ["Si", 0.0033, 0.5008, 0.0929], ["Ge", 0.2491, 0.7494, 0.0942], ["Si", 0.5019, 0.9968, 0.0945], ["Ge", 0.7522, 0.2488, 0.0954], ["Si", 0.5008, 0.5025, 0.0953], ["Ge", 0.7536, 0.7452, 0.0913], ["Si", 0.1349, 0.3837, 0.0471], ["Ge", 0.3811, 0.1197, 0.0455], ["Si", 0.1136, 0.8722, 0.0503], ["Ge", 0.3826, 0.6282, 0.0451], ["Si", 0.6226, 0.3752, 0.0515], ["Ge", 0.8864, 0.1287, 0.0467], ["Si", 0.6201, 0.8714, 0.0461], ["Ge", 0.8857, 0.6206, 0.039], ["Si", 0.0347, 0.2399, 0.0046], ["Ge", 0.222, 0.0096, 0.0035], ["Si", 0.0323, 0.7406, 0.9949], ["Ge", 0.2403, 0.5309, 0.9935], ["Si", 0.5299, 0.2325, 0.0054], ["Ge", 0.7317, 0.0188, 0.0033], ["Si", 0.522, 0.7317, 0.996], ["Ge", 0.723, 0.5055, 0.9972], ["O", 0.775, 0.222, 0.5808], ["Zr", 0.7758, 0.5429, 0.7502], ["O", 0.9504, 0.1681, 0.7061], ["N", 0.7622, 0.7003, 0.6141], ["Zr", 0.5939, 0.8774, 0.8966], ["N", 0.0265, 0.4632, 0.6027], ["O", 0.3023, 0.2337, 0.8923], ["O", 0.4199, 0.6929, 0.6957], ["O", 0.5063, 0.2784, 0.601], ["O", 0.5235, 0.8337, 0.5994], ["O", 0.5149, 0.8014, 0.846], ["Zr", 0.6704, 0.1414, 0.8465], ["O", 0.9642, 0.3253, 0.9689], ["Zr", 0.9718, 0.1543, 0.8358], ["Zr", 0.8834, 0.559, 0.639], ["O", 0.7337, 0.7554, 0.9008], ["Zr", 0.3155, 0.2155, 0.7317], ["Zr", 0.6919, 0.8636, 0.5794], ["O", 0.3287, 0.8004, 0.7807], ["O", 0.4888, 0.9019, 0.7298], ["O", 0.7074, 0.5063, 0.6764], ["Hf", 0.1635, 0.0935, 0.9129], ["Zr", 0.8239, 0.1373, 0.6398], ["Zr", 0.3555, 0.1577, 0.6234], ["O", 0.6909, 0.5442, 0.8144], ["O", 0.1251, 0.4952, 0.8284], ["O", 0.646, 0.9924, 0.529], ["N", 0.0062, 0.0292, 0.8854], ["O", 0.7935, 0.4659, 0.5837], ["O", 0.6467, 0.0617, 0.6194], ["O", 0.2212, 0.5401, 0.657], ["O", 0.5412, 0.5924, 0.6072], ["O", 0.4416, 0.0727, 0.5719], ["N", 0.1271, 0.1365, 0.9797], ["Zr", 0.8882, 0.371, 0.911], ["Zr", 0.0744, 0.034, 0.7156], ["O", 0.2282, 0.0371, 0.5909], ["O", 0.3487, 0.3832, 0.4879], ["N", 0.5371, 0.4755, 0.5296], ["O", 0.394, 0.9817, 0.6548], ["O", 0.5388, 0.0509, 0.8886], ["Zr", 0.0524, 0.0441, 0.5889], ["O", 0.7393, 0.2746, 0.6724], ["N", 0.1881, 0.746, 0.8567], ["N", 0.5373, 0.2853, 0.8545], ["O", 0.6786, 0.8496, 0.6696], ["Zr", 0.4371, 0.3926, 0.9067], ["O", 0.7457, 0.9681, 0.8586], ["O", 0.4421, 0.593, 0.7835], ["O", 0.9224, 0.8833, 0.7264], ["Zr", 0.536, 0.4312, 0.8061], ["O", 0.7317, 0.0689, 0.706], ["O", 0.0067, 0.4874, 0.6938], ["Zr", 0.415, 0.1308, 0.8435], ["Hf", 0.2029, 0.3309, 0.8441], ["O", 0.3065, 0.4982, 0.9388], ["Zr", 0.2645, 0.7692, 0.9252], ["N", 0.7398, 0.4482, 0.9393], ["O", 0.2883, 0.5503, 0.5674], ["O", 0.2038, 0.1624, 0.6776], ["N", 0.0022, 0.2114, 0.6102], ["O", 0.0796, 0.2706, 0.7962], ["O", 0.9553, 0.4092, 0.5033], ["Zr", 0.2787, 0.6184, 0.8134], ["O", 0.2636, 0.016, 0.8514], ["N", 0.1924, 0.5971, 0.7511], ["O", 0.5465, 0.0948, 0.7991], ["Zr", 0.5794, 0.9987, 0.6824], ["O", 0.9698, 0.8072, 0.9514], ["O", 0.925, 0.8136, 0.8395], ["O", 0.0688, 0.2606, 0.8842], ["Zr", 0.0577, 0.4366, 0.76], ["Zr", 0.1747, 0.6514, 0.6034], ["Hf", 0.0441, 0.6814, 0.7165], ["Zr", 0.8795, 0.8337, 0.6584], ["O", 0.7529, 0.9627, 0.9468], ["N", 0.159, 0.671, 0.9725], ["O", 0.6954, 0.8341, 0.7804], ["O", 0.4507, 0.4584, 0.6619], ["O", 0.8241, 0.2419, 0.8668], ["N", 0.0137, 0.7094, 0.6422], ["Zr", 0.577, 0.3543, 0.6904], ["Zr", 0.9203, 0.346, 0.5657], ["O", 0.8507, 0.9594, 0.6031], ["O", 0.8846, 0.381, 0.7598], ["O", 0.876, 0.8792, 0.4912], ["N", 0.6539, 0.3552, 0.7551], ["O", 0.0245, 0.9723, 0.6536], ["O", 0.4645, 0.7862, 0.9468], ["Zr", 0.7935, 0.2317, 0.7395], ["O", 0.4253, 0.8982, 0.5099], ["O", 0.4252, 0.3818, 0.7434], ["O", 0.6248, 0.6487, 0.7341], ["O", 0.4643, 0.1883, 0.6883], ["Hf", 0.6041, 0.1637, 0.5618], ["N", 0.5213, 0.117, 0.4728], ["Zr", 0.8418, 0.9142, 0.7887], ["O", 0.6187, 0.6291, 0.9803], ["Hf", 0.6143, 0.6715, 0.6644], ["O", 0.5388, 0.5235, 0.88], ["O", 0.27, 0.7904, 0.6319], ["O", 0.2735, 0.3215, 0.6121], ["Hf", 0.3366, 0.5282, 0.7109], ["O", 0.2541, 0.0326, 0.7475], ["O", 0.2029, 0.3643, 0.7183], ["Zr", 0.0009, 0.6414, 0.8412], ["Zr", 0.5263, 0.7656, 0.7756], ["O", 0.0373, 0.0103, 0.789], ["O", 0.1462, 0.8415, 0.7239], ["O", 0.8529, 0.6695, 0.7011], ["Zr", 0.3624, 0.8962, 0.5779], ["O", 0.344, 0.4503, 0.8428], ["N", 0.2411, 0.9381, 0.9449], ["O", 0.4773, 0.3069, 0.9631], ["O", 0.102, 0.6084, 0.4968], ["Hf", 0.8817, 0.8973, 0.9033], ["Zr", 0.4214, 0.4537, 0.589], ["Zr", 0.7116, 0.5803, 0.887], ["O", 0.2215, 0.7811, 0.5445], ["N", 0.6924, 0.7387, 0.5239], ["Hf", 0.1224, 0.3583, 0.6482], ["O", 0.6309, 0.1383, 0.9875], ["Zr", 0.6699, 0.5837, 0.5591], ["Zr", 0.1952, 0.905, 0.806], ["N", 0.9523, 0.6089, 0.7756], ["Zr", 0.3238, 0.8518, 0.6986], ["O", 0.309, 0.2326, 0.8008], ["O", 0.8143, 0.1104, 0.7944], ["O", 0.0253, 0.0429, 0.5207], ["N", 0.8965, 0.5318, 0.8768]]}, "definitions": "The barrier for holes is the channel's valence edge less the insulator's, and that for electrons is the insulator's conduction edge less the channel's. By our own rule, the glass's valence edge passes over one filled level for every 20 anions, which in oxides usually puts it 0.2 to 0.7 eV under the highest, and with nitrogen can put it further. Its conduction edge passes over up to as many empty levels that are spread over fewer than ten atoms.", "run_times": ["r²SCAN and HSE06 on the channel's crystal in our DFT code (8 atoms): 40 s on 16 vCPUs (AMD EPYC).", "melt, quench and vibrations of the glass with PET-MAD, 6 runs (99 atoms): 748 to 872 s each on 4 vCPUs (Intel Xeon).", "r²SCAN relaxation of the glass in our DFT code, 6 runs (99 atoms): 153 to 551 s each on 16 vCPUs (AMD EPYC, Intel Xeon).", "levels of the glass in our DFT code, once with HSE06 and twice with dielectric-dependent PBE0, 6 runs (99 atoms): 243 to 441 s each on 16 vCPUs (AMD EPYC).", "melt and quench of the insulator on the channel with PET-MAD, 10 runs (218 atoms): 1,100 to 1,561 s each on 16 vCPUs (AMD EPYC).", "r²SCAN relaxation of the stack in our DFT code, 10 runs (218 atoms): 206 to 440 s each on 16 vCPUs (AMD EPYC, Intel Xeon)."]}